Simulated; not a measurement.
{"formula": "TiRu7O16", "space_group": "Immm", "property": "electronic permittivity and Born charges", "method": {"name": "HSE06 perturbation theory, with the ions held, on the structure from r²SCAN, in its magnetic order", "program": "dft", "known_error": "In our tests of HSE06 on 15 magnetic insulators, beside four in which it gave no value or didn't finish, the electronic permittivity was typically 6% from the measured one, and no crystal's mean error was much over 10%, except in two compounds of Eu, whose values were 20 and 51% too high, but no tested crystal had a moment on a 4d or 5d metal."}, "notes": ["HSE06, or a U, can also open a gap in a crystal that is really a metal, and an insulator's response then doesn't apply to it.", "The indices and the reflectance, at normal incidence, hold well below the gap and above the vibrations, and the polarisability is by Clausius and Mossotti's relation. A single permittivity is a mean over directions, and the single index and the reflectance follow from the mean electronic permittivity. The principal indices are listed lowest first, and the birefringence is their spread.", "Tensors have x along a and y in the plane of a and b, and a Born tensor is that of the atom at its site's listed position, with a row for each direction of the field. An element's sites are numbered in the structure's order.", "The structure's stability wasn't tested in HSE06.", "The remaining notes are on the crystal's structure and ground state.", "Without a U, r²SCAN can turn an insulating oxide or halide with moments into a metal.", "r²SCAN can give a metal moments that are too large, or that the real one lacks, and can choose the wrong order."], "caution": "Some of these results are doubtful; see the notes after them.", "structure": {"cell": {"a": 6.401, "b": 6.406, "c": 12.325}, "sites": [["Ti", "2a", 0, 0, 0], ["Ru", "2c", 0.5, 0.5, 0], ["Ru", "4i", 0, 0, 0.2483], ["Ru", "4j", 0.5, 0, 0.126], ["Ru", "4j", 0.5, 0, 0.3744], ["O", "4e", 0.3061, 0, 0], ["O", "4f", 0.1958, 0.5, 0], ["O", "8l", 0, 0.1962, 0.374], ["O", "8l", 0, 0.1973, 0.1222], ["O", "8m", 0.3018, 0, 0.2499]], "relaxed_in": "r²SCAN", "starting_structure": "an ordered model of a disordered alloy, made by putting other elements into a structure from the Materials Project or the Crystallography Open Database and relaxing it with the learned potential PET-OMat"}, "values": {"electronic_permittivity": 9.72, "refractive_index": 3.12, "principal_refractive_indices": [3.079, 3.117, 3.156], "birefringence": 0.077, "reflectance_below_the_gap": 0.264, "electronic_polarisability_Å3_per_formula_unit": 44.9, "electronic_permittivity_tensor": [[9.96, 0, 0], [0, 9.72, 0], [0, 0, 9.48]], "born_charges_e": [{"site": "Ti", "mean": 7.4, "tensor": [[8.18, 0, 0], [0, 5.9, 0], [0, 0, 8.12]]}, {"site": "Ru1", "mean": 5.71, "tensor": [[7.64, 0, 0], [0, 3.46, 0], [0, 0, 6.05]]}, {"site": "Ru2", "mean": 5.53, "tensor": [[7.8, 0, 0], [0, 3.38, 0], [0, 0, 5.42]]}, {"site": "Ru3", "mean": 5.56, "tensor": [[3.25, 0, 0], [0, 7.53, 0], [0, 0, 5.9]]}, {"site": "Ru4", "mean": 5.59, "tensor": [[3.57, 0, 0], [0, 7.05, 0], [0, 0, 6.16]]}, {"site": "O1", "mean": -2.99, "tensor": [[-4.51, 0, 0], [0, -1.1, 0], [0, 0, -3.34]]}, {"site": "O2", "mean": -2.89, "tensor": [[-4.66, 0, 0], [0, -0.87, 0], [0, 0, -3.15]]}, {"site": "O3", "mean": -2.79, "tensor": [[-0.89, 0, 0], [0, -4.56, 0.04], [0, 0.03, -2.92]]}, {"site": "O4", "mean": -3.09, "tensor": [[-1.1, 0, 0], [0, -4.9, -0.12], [0, 0.08, -3.26]]}, {"site": "O5", "mean": -2.81, "tensor": [[-4.69, 0, -0.21], [0, -0.87, 0], [0.12, 0, -2.85]]}]}, "ground_state": {"method": "r²SCAN", "program": "dft", "energy_above_hull_meV_per_atom": 22, "magnetic_order": "ferrimagnetic"}, "notes_on_the_results": {"notes": ["The crystal has no gap in r²SCAN, and a separate run found one of 0.76 eV in HSE06.", "Where the gap without exact exchange is narrow or closed, as it is here, HSE06's electronic permittivity can be far off.", "The remaining notes are on the crystal's structure and ground state.", "The ground state leaves out spin–orbit coupling, which is strong on Ru, and can change or remove the moments, and with them the order and any gap."]}, "run_times": {"this_property": ["HSE06 single point (24 atoms, 32 k-points, spin-polarised): 59 s on 16 vCPUs (AMD EPYC).", "HSE06 DFPT permittivity and Born charges with their ground state (24 atoms, 32 k-points, spin-polarised): 41 min on 32 vCPUs (AMD EPYC).", "Together these used 22 vCPU-hours."]}}